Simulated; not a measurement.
{"formula": "La6P2TeSe3", "space_group": "C2/m", "property": "plasma frequency and Fermi velocity", "method": {"name": "r²SCAN+rVV10", "program": "The DFT code and BoltzTraP2 26.3.1", "known_error": "In our tests on 28 metals, its plasma frequencies missed the measured ones by 13% in the median and were mostly too high, most of all in the magnets Fe and FeSn, at 1.7 and 2.6 times the measured."}, "notes": ["BoltzTraP2 interpolated the bands from 9182 irreducible k-points. The sums over the Fermi surface are at 300 K, without spin–orbit coupling. The plasma frequency is Drude's, unscreened. All electrons are taken to have one mean free path λ, which isn't calculated. Correlations that make electrons heavier are left out."], "values": {"plasma_frequency_eV": 3.02, "rms_fermi_velocity_1e5_m_per_s": 5.01, "resistivity_times_mean_free_path_1e-16_ohm_m2": 28.6, "lowest_plasma_frequency_eV": 2.62, "highest_plasma_frequency_eV": 3.54, "resistivity_times_mean_free_path_along_best_axis_1e-16_ohm_m2": 22.0, "resistivity_times_mean_free_path_along_worst_axis_1e-16_ohm_m2": 35.5}, "structure": {"cell": {"a": 18.883, "b": 4.324, "c": 8.714, "beta": 103.06}, "sites": [["La", "4i", 0.1712, 0, 0.5747], ["La", "4i", 0.1735, 0, 0.1036], ["La", "4i", 0.4927, 0, 0.7318], ["P", "4i", 0.3323, 0, 0.6653], ["Te", "2a", 0, 0, 0], ["Se", "2c", 0, 0, 0.5], ["Se", "4i", 0.3376, 0, 0.1656]], "relaxed_in": "r²SCAN+rVV10", "starting_structure": "a calculated one from the Alexandria database"}, "ground_state": {"method": "r²SCAN+rVV10", "program": "dft", "energy_above_hull_meV_per_atom": 21, "magnetic_order": "none"}, "notes_on_the_results": {"notes": ["The plasma frequency is 3.54 eV along b, 2.82 at 12° from c and 2.62 at 12° from the normal to the bc plane, with a root mean square of 3.02. On their own k-mesh, these sums have 0.40 states per eV and atom at the Fermi level.", "The resistivity times λ is 22.0 × 10⁻¹⁶ Ω m² along b, 32.1 at 26° from c and 35.5 at 12° from [101], with a harmonic mean of 28.6."]}, "run_times": {"this_property": ["r²SCAN+rVV10 single point with band energies, 18 runs (12 atoms, 162 k-points): from 18 s (bands at 69 k-points) to 97 s (bands at 1,531 k-points) on 16 vCPUs (AMD EPYC), summing to 18 min.", "BoltzTraP2, band interpolation and Boltzmann transport, 4 runs (12 atoms): from 3 s (5 bands, 69 irreducible k-points) to 7 s (6 bands, 1,171 irreducible k-points) on 4 vCPUs (AMD EPYC), summing to 17 s.", "BoltzTraP2, band interpolation and Boltzmann transport, 2 runs (12 atoms, 6 bands): 28 s (3,554 irreducible k-points) and 4.6 min (9,182 irreducible k-points) on 32 vCPUs (AMD EPYC).", "Together these used 7.5 vCPU-hours."]}}